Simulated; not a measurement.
{"formula": "CsSnSe3", "space_group": "P-1", "property": "point defect", "of": {"defect": "Br on Se's site", "site": ["Se", "2i", 0.3358, 0.2091, 0.9476]}, "method": {"name": "r²SCAN+rVV10 supercell at one k-point, searched from several starting structures in PBEsol, corrected for its size, and set against HSE06's band edges", "program": "VASP 6.6.1, with our DFT code for the band edges and the permittivity, and pydefect 0.10.1 for the correction"}, "notes": ["Charges from +1 to −1 were calculated, in a supercell of 50 atoms whose images lie 12.0 Å apart. There, at one mean-value k-point, away from Γ, VASP relaxed 13 defect structures with PBEsol, and then, with r²SCAN+rVV10, the best at each charge that the defect held. A relaxation stops, often at its first step in the second functional, once it is predicted to gain under 4 meV more in the first or 8 meV in the second, and that gain is counted. One that runs out of steps may have up to 50 meV left. The size correction (after Kumagai and Oba) uses a static permittivity of 6.0 to 12.9 by axis. Of three sites it is on the one that is lowest at a charge of +1, by 0.11 and 0.19 eV in PBEsol. Its other charges were started only there, and on another site its levels may differ.", "Only the nearest neighbours are listed, so longer bonds may be left out.", "The remaining notes are on the crystal's structure and ground state.", "The gap in r²SCAN+rVV10 is typically 20 to 30% too narrow, by our tests."], "caution": "Some of these results are doubtful; see the notes after them.", "values": {"host_band_gap_eV": 1.89, "stable_charges": null, "transition_levels": [{"charges": "+1/0", "above_valence_band_eV": null, "below_conduction_band_eV": null}, {"charges": "0/-1", "above_valence_band_eV": null, "below_conduction_band_eV": null}], "formation_energy_with_fermi_level_at_valence_band_top_eV": {"+1": -0.21, "0": null, "-1": 2.83}, "formation_energy_with_fermi_level_in_mid_gap_eV": null, "growth_for_these_energies": {"favours_the_defect": "most", "chemical_potentials_from_elements_at_0_K_eV": {"Br": -1.35, "Se": 0.0}, "in_equilibrium_with": ["solid CsBr from the Materials Project", "solid SnSe₂ from the Materials Project"]}, "unpaired_electrons": {"+1": 0, "0": 1, "-1": 0}}, "structure": {"cell": {"a": 7.13, "b": 7.112, "c": 8.08, "alpha": 93.55, "beta": 115.83, "gamma": 109.27}, "sites": [["Cs", "2i", 0.231, 0.1892, 0.3693], ["Sn", "2i", 0.2236, 0.5143, 0.9271], ["Se", "2i", 0.1851, 0.6228, 0.6148], ["Se", "2i", 0.228, 0.6986, 0.2115], ["Se", "2i", 0.3358, 0.2091, 0.9476]], "relaxed_in": "r²SCAN+rVV10", "starting_structure": "a calculated one from the Materials Project"}, "ground_state": {"method": "r²SCAN+rVV10", "program": "our DFT code", "energy_above_hull_meV_per_atom": 0, "magnetic_order": "none"}, "notes_on_the_results": {"notes": ["Aligned by the mean electrostatic potential, HSE06's valence-band top lies 0.33 eV below r²SCAN+rVV10's, and its conduction-band bottom 0.23 eV above r²SCAN+rVV10's, whose gap is 1.33 eV with the supercell's settings. These values leave out spin–orbit coupling, which hardly changes the ground state's gap. Unless it is said below, a deep level stays put while those edges move, so its depth changes by that edge's shift.", "The charges' crossing (+1/−1) lies 1.52 eV above the valence-band top.", "At a charge of +1, it has 1 Sn at 2.64 Å, where Se had 2 Sn at 2.54 to 2.77 Å (of which 1 Sn is now 3.28 Å away). At a charge of −1, it has 2 Sn at 3.06 to 3.25 Å, 3 Se at 3.19 to 3.69 Å and 2 Cs at 3.65 to 3.68 Å, where Se had 2 Sn at 2.54 to 2.77 Å, 2 Cs at 3.67 to 3.79 Å and 1 Se at 3.74 Å, and lies 0.9 Å off the site. At a charge of 0 the defect has the localised electron. 28% of its orbital is on one Sn, with 40% in all on four Se and 10% on one Br nearby. The Sn's 4 bonds to Se, of 2.53 to 2.75 Å, lengthen by 0.10 Å, and its bond to Br, of 2.64 Å, lengthens by 0.18 Å.", "The following capture's numbers are only for information, and aren't settled, since the energy of one of its two charges isn't. At a charge of 0 the defect can capture a hole from the valence-band top, which frees 1.41 eV. The atoms then move, by 4.4 amu^½ Å in mass-weighted distance, and give 0.44 eV to phonons, so the emission peaks at 0.97 eV. Of that relaxation, 0.11 eV is the correction for the cell's size, mostly for the ions' polarisation beyond it. The motion and its forces are only those within the cell. By the forces that set off that motion, the phonons' mean energy is 17 meV, and so the Huang–Rhys factor is 26. That makes the band 0.21 eV wide at half its height in the cold, and 0.36 eV at 300 K. The two states' parabolas cross 0.53 eV up, which is the classical barrier to capture without light. Any error in HSE06's gap passes into these energies.", "At a charge of −1 the extra electrons spread widely from each of the search's usual starting structures that settled in PBEsol, whose conduction band lies too low. So four distorted starting structures were relaxed again at a k-point where that band lies 0.27 eV higher. The lowest structure that kept those electrons localised was relaxed in r²SCAN+rVV10 at the usual k-point, and kept them there too.", "At a charge of 0 the electron is loosely trapped. In our tests such ones came out up to 1.1 eV deeper than in HSE06, so that charge's energy and levels aren't settled. That charge may be the lowest in mid-gap, so the energy there isn't settled.", "These numbers aren't settled, and are only for information. The charges that came out stable are +1, 0 and −1. With the Fermi level at the valence-band top, the formation energy came out at 1.20 eV at a charge of 0. A localised carrier's energy is from an orbital of the distorted cell without it, and moves with its band edge from r²SCAN to HSE06. Counted from the valence-band top, the runs put the level (+1/0) at 1.41 eV and the level (0/−1) at 1.63 eV. In mid-gap the formation energy came out at 0.73 eV.", "Br₂ is taken as no richer than at 1000 K and 1 bar, and all else is at 0 K. With the Fermi level less than 0.21 eV above the valence-band top its energy is below zero, so it would form until it had pushed the Fermi level back."], "on_the_method": {"known_error": "Twenty donors' levels were 0.15 eV from measured ones on average, but the seven deeper than 0.1 eV were 0.4 off and the worst 1.4; formation energies were 0.5 eV off for Schottky and Frenkel pairs, nearly all in halides, and a like calculation of neutral oxygen vacancies was 0.8 eV off."}}, "run_times": {"this_property": ["Our DFT code, r²SCAN single point, 2 runs (10 atoms): 12 s (36 k-points) and 38 s (144 k-points) on 4 vCPUs (Intel Xeon 6975P-C).", "Our DFT code, r²SCAN single point with band energies, 4 runs (10 atoms): from 12 s (36 k-points, bands at 15 k-points) to 54 s (36 k-points, bands at 146 k-points) on 4 vCPUs (Intel Xeon), summing to 2.1 min.", "Our DFT code, HSE06 single point with band energies (10 atoms, 48 k-points, bands at 1 k-point): 1.9 min on 32 vCPUs (AMD EPYC).", "Our DFT code, r²SCAN DFPT Γ-point phonons, permittivity and Born charges with their ground state (10 atoms, 48 k-points, further k-points of its own for the field's response): 4.0 min on 4 vCPUs (AMD EPYC 9R45).", "pydefect, finite-size charge corrections, 21 runs: 2 to 4 s each on 4 vCPUs (AMD EPYC), summing to 54 s.", "Its runs, timed or not, include those on the perfect crystal, and any on an element, but not those behind its hull of competing phases."]}}